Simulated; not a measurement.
{"formula": "HgAs", "space_group": "R-3m", "property": "Bader charges", "method": {"name": "r²SCAN+rVV10, with Bader's analysis of the density", "program": "our DFT code", "known_error": "In our tests on over 100 crystals, our DFT code's and VASP's mean charges of an element differed by 0.01 e in the median, and by about 0.3 e at most, in perchlorates, where our DFT code's match a calculation with all the electrons."}, "notes": ["A Bader charge is not an oxidation state: in a salt it's usually smaller, and in an alloy it also counts how the atoms share the space.", "Our own script averages the atoms' charges, and gives any maximum of the density on a bond between two like atoms of a non-metal or metalloid to those atoms.", "The values leave out spin–orbit coupling.", "The remaining notes are on the crystal's structure and ground state.", "With spin–orbit coupling a gap in r²SCAN+rVV10 is usually too narrow, so it needn't be nearer the real one than the gap without."], "caution": "The crystal's structure or ground state is in some doubt; see the notes after the results.", "structure": {"cell": {"a": 3.531, "c": 29.965}, "sites": [["Hg", "6c", 0, 0, 0.1217], ["As", "6c", 0, 0, 0.3564]], "relaxed_in": "r²SCAN+rVV10", "starting_structure": "a calculated one from the Alexandria database"}, "values": {"mean_charges_e": {"Hg": 0.0, "As": 0.0}, "mean_basin_volumes_Å3": {"Hg": 30.6, "As": 23.3}}, "ground_state": {"method": "r²SCAN+rVV10", "program": "our DFT code", "energy_above_hull_meV_per_atom": 39, "magnetic_order": "none"}, "notes_on_the_results": {"notes": ["The remaining notes are on the crystal's structure and ground state.", "The crystal's relaxation began in space group C2/m with 4 atoms in the primitive cell, and ended within 0.03 Å of the higher symmetry of space group R-3m.", "Started from a learned potential's guess instead, DFT relaxes the crystal into another form, with space group R-3m and 26.46 Å³ per atom, which is 10 meV per atom lower.", "Another structure of this formula, one from Alexandria in space group P-3m1, lies 6 meV per atom below the crystal.", "In r²SCAN+rVV10, a gap as narrow as this crystal's is often half the real one, or less."]}, "run_times": {"this_property": ["Our DFT code, r²SCAN+rVV10 single point with Bader charges (4 atoms, 363 k-points): 18 s on 4 vCPUs (Intel Xeon)."]}}